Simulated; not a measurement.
{"formula": "KTlCdCl6", "space_group": "P312", "property": "refractive index and optical absorption", "method": {"name": "r²SCAN+rVV10 by independent particles, moved to HSE06's gap, without excitons, local fields, phonons or spin–orbit coupling", "program": "dft", "known_error": "In our tests on 54 crystals with direct gaps over 1.2 eV, it missed the refractive index measured below the gap by 3% on average, while Abbe numbers were about a quarter too high, and absorption near the edge was often only half the measured."}, "notes": ["If p, d or f levels of Tl form a band edge, spin–orbit coupling mixes them, which can brighten a weak or forbidden transition, though not one that parity forbids, and can shrink the spread between polarisations.", "The onsets share the error of HSE06's gap. In our tests on 31 oxides and halides of Zn, Cd, Ga, In, Ge, Sn or Sb, HSE06's gap was nearly always narrower than the measured one, by 0.55 eV on average.", "The remaining notes are on the crystal's structure and ground state.", "The gap of a halide in r²SCAN+rVV10 is typically 25 to 35% too narrow, by our tests."], "structure": {"cell": {"a": 6.759, "c": 6.624}, "sites": [["K", "1a", 0, 0, 0], ["Tl", "1d", "1/3", "2/3", 0.5], ["Cd", "1f", "2/3", "1/3", 0.5], ["Cl", "6l", 0.0026, 0.3709, 0.273]], "relaxed_in": "r²SCAN+rVV10", "starting_structure": "a calculated one from the Alexandria database"}, "values": {"refractive_index_at_long_wavelengths": 1.79, "electronic_permittivity": 3.19, "refractive_index_at_589_nm": 1.83, "refractive_index_at_589_nm_by_polarisation": {"across c": 1.84, "along c": 1.82}, "birefringence_at_long_wavelengths": 0.017, "birefringence_at_589_nm": 0.021, "abbe_number": 23, "onset_of_direct_absorption_at_1_per_μm_eV": 3.83, "onset_above_band_gap_eV": 0.2, "onset_of_direct_absorption_at_10_per_μm_eV": 4.19, "direct_absorption_at_589_nm_per_μm": 0, "efficiency_of_an_ideal_solar_cell_0.5_μm_thick_by_direct_absorption_percent": 0.3}, "ground_state": {"method": "r²SCAN+rVV10", "program": "dft", "energy_above_hull_meV_per_atom": 5, "magnetic_order": "none"}, "notes_on_the_results": {"notes": ["Every transition is moved up by 0.84 eV, which makes the least direct gap 3.69 eV, as in HSE06. The band gap in HSE06 is 3.63 eV, and without phonons nothing is absorbed between the two.", "The transition across r²SCAN+rVV10's least direct gap, at Γ, is weak: its Kane energy 2|p|²/m is 0.10 eV, as a mean over polarisations (0.16 across c and 0.00 along c). That is summed over the 2 transitions within about 0.03 eV of the lowest. The first transition at that point whose mean Kane energy is 1 eV or more lies 0.48 eV higher.", "Some polarisation reaches 1 per μm at 3.79 eV, and at 3.93 eV all of them do, a spread of 0.13 eV. By axis, it is first reached at 3.79 eV across c and 3.93 eV along c.", "Up to 11 eV, the mean ε₂, smoothed by 0.1 eV, has 5 peaks, of which the lowest in energy and the most prominent are 1.5 at 4.4 eV, 1.5 at 5.1 eV, 4.4 at 6.1 eV and 5.9 at 9.0 eV."]}, "run_times": {"this_property": ["HSE06 single point with band energies (9 atoms, 4×4×4 k-mesh, bands at 5 k-points): 39 s on 16 vCPUs (Intel Xeon).", "r²SCAN+rVV10 single point with independent-particle optics (9 atoms, 80 k-points, 89 bands, k·p interpolation between the k-points): 36 s on 4 vCPUs (Intel Xeon).", "r²SCAN+rVV10 single point with independent-particle optics (9 atoms, 80 k-points, 1 k-point for the optics, 20 empty bands): 21 s on 4 vCPUs (Intel Xeon).", "Together these used 14 vCPU-minutes."]}}